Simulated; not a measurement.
{"formula": "NbRu3Al2", "space_group": "P4/mmm", "property": "electric field gradients and quadrupole couplings", "method": {"name": "r²SCAN", "program": "dft", "known_error": "In our tests on 74 crystals, 83 quadrupole couplings of various elements lay typically 10% from the measured ones, and within 25% four times in five, though small ones can be far off."}, "notes": ["The gradients are for atoms at rest. Vzz is the tensor's principal value of largest size. A coupling is the size of eQVzz/h, for the isotope's tabulated quadrupole moment Q (Stone, IAEA, INDC(NDS)-0833, 2021). A site's number counts its element's sites in the structure's order."], "caution": "Some of these results are doubtful; see the notes after them.", "values": {"sites": {"Nb": {"Vzz_1e21_V_per_m2": 1.96, "asymmetry": 0.0, "isotope": "93Nb", "quadrupole_coupling_size_MHz": 15.2, "highest_NQR_line_MHz": 2.53}, "Ru1": {"Vzz_1e21_V_per_m2": -2.67, "asymmetry": 0.0, "isotope": "101Ru", "quadrupole_coupling_size_MHz": 29.7, "highest_NQR_line_MHz": 8.92}, "Ru2": {"Vzz_1e21_V_per_m2": -4.57, "asymmetry": 0.0, "isotope": "101Ru", "quadrupole_coupling_size_MHz": 50.9, "highest_NQR_line_MHz": 15.3}, "Al": {"Vzz_1e21_V_per_m2": -0.37, "asymmetry": 0.0, "Vzz_axis": "along c (towards a neighbouring Al)", "isotope": "27Al", "quadrupole_coupling_size_MHz": 1.31, "highest_NQR_line_MHz": 0.394}}}, "structure": {"cell": {"a": 3.075, "c": 9.008}, "sites": [["Nb", "1a", 0, 0, 0], ["Ru", "1d", 0.5, 0.5, 0.5], ["Ru", "2h", 0.5, 0.5, 0.1707], ["Al", "2g", 0, 0, 0.3442]], "relaxed_in": "r²SCAN", "starting_structure": "a calculated one from the Alexandria database"}, "ground_state": {"method": "r²SCAN", "program": "dft", "energy_above_hull_meV_per_atom": 63, "magnetic_order": "none"}, "notes_on_the_results": {"notes": ["By Löwdin's projections, Al's p orbital along the axis of Vzz holds 0.77 electrons, and the two across it 0.72 each on average. These counts move charge from anions to cations, so they compare only between sites with like neighbours, and to about 0.03 electron. In our tests an imbalance of under 0.2 electron followed the gradient poorly.", "At Nb, Ru1 and Ru2, a coarser mesh of k-points may change the gradient by up to a quarter, or by 0.04 × 10²¹ V/m² where it is small."]}, "run_times": {"this_property": ["r²SCAN single point with electric field gradients (6 atoms, 4,704 k-points): 10 s on 16 vCPUs (AMD EPYC).", "r²SCAN single point with electric field gradients (6 atoms, 2,250 k-points): 16 s on 4 vCPUs (AMD EPYC).", "r²SCAN single point (6 atoms, 1,014 k-points): 11 s on 4 vCPUs (AMD EPYC).", "Together these used 4.5 vCPU-minutes."]}}